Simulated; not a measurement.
{"formula": "TaPdGa", "space_group": "I4mm", "property": "relaxed structure and formation energy", "method": {"name": "r²SCAN", "program": "dft", "known_error": "On alloys and other crystals with few anions or none in our tests, it missed measured formation enthalpies by 0.05 eV per atom and volumes by 1.5% on average. Its competing phases and elements may have used any of our builds. Put on one zero, their energies agreed within 0.13 meV per atom in nine of ten, but about one magnetic run in fifty ended in another state."}, "notes": ["A learned potential took the relaxation's first steps, and DFT finished it. No distortion of lower symmetry was looked for, except any that an order of spins or orbitals brings, so the crystal may be unstable against one.", "The values with spin–orbit coupling rest on a further run, with no atom moved. All the others leave it out.", "The hull is built from a list of measured and predicted phases of these elements, in the same method. Most of those were relaxed by a learned potential and then loosely by DFT, which in a few left the potential's cell as it was.", "In our tests the cohesive energies of 22 transition metals missed by 0.4 eV per atom on average, and a compound carries its elements' errors in proportion.", "The states at the Fermi level are averaged over about 0.1 eV.", "The formation energy is relative to bcc Ta, fcc Pd (ferromagnetic in r²SCAN, unlike the real metal; the moments lower that metal by about 10 meV per Pd atom) and α-Ga.", "Our list of phases has no other structure of this formula, so none was compared."], "values": {"formation_energy_eV_per_atom": -0.411, "energy_above_hull_meV_per_atom": 74, "cohesive_energy_eV_per_atom": 5.38, "band_gap_eV": 0.0, "states_at_fermi_level_per_eV_per_atom": 0.37, "unenhanced_sommerfeld_coefficient_mJ_per_K2_per_mol_of_atoms": 0.88, "density_g_per_cm3": 12.8, "volume_Å3_per_atom": 15.44, "magnetic_order": "none", "formation_energy_with_spin_orbit_eV_per_atom": -0.408, "band_gap_with_spin_orbit_eV": 0.0, "states_at_fermi_level_with_spin_orbit_per_eV_per_atom": 0.38, "dimensions_of_bonding": 3, "is_polar": true, "nearest_neighbours_Å": {"Pd–Ga": 2.62, "Ta–Ga": 2.78}, "neighbours": {"Ta": "4 Ga at 2.78 Å, 4 Pd at 2.86 Å and 4 Ta at 2.90 Å [cuboctahedron]", "Pd": "4 Ga at 2.62 Å, 4 Ta at 2.86 Å and 4 Pd at 2.90 Å [cuboctahedron]", "Ga": "4 Pd at 2.62 Å, 4 Ta at 2.78 Å and 4 Ga at 2.90 Å [cuboctahedron]"}, "lowest_mixture_of_other_formulas": [{"formula": "Ta3Ga2", "space_group": "P4/mbm", "share_of_atoms": 0.5, "formation_energy_eV_per_atom": -0.364, "structure_is_from": "the Materials Project"}, {"formula": "Pd2Ga", "space_group": "Pnma", "share_of_atoms": 0.4, "formation_energy_eV_per_atom": -0.645, "structure_is_from": "the Materials Project"}, {"formula": "TaPd2", "space_group": "Immm", "share_of_atoms": 0.1, "formation_energy_eV_per_atom": -0.456, "structure_is_from": "the Materials Project"}], "energy_above_that_mixture_meV_per_atom": 74}, "structure": {"cell": {"a": 2.9, "c": 11.016}, "sites": [["Ta", "2a", 0, 0, 0], ["Pd", "2a", 0, 0, 0.3185], ["Ga", "2a", 0, 0, 0.6699]], "relaxed_in": "r²SCAN", "before_relaxation": {"source": "a calculated one from the Alexandria database", "space_group": "I4mm", "cell": {"a": 2.931, "c": 11.061}, "sites": [["Ta", "2a", 0, 0, 0], ["Pd", "2a", 0, 0, 0.32], ["Ga", "2a", 0, 0, 0.6697]]}}, "notes_on_the_results": {"notes": ["No lower state came from starting with parallel spins."]}, "run_times": {"relaxation_and_ground_state": ["The learned potential PET-MAD, first guess at the structure, which DFT may not use (3 atoms): 13 s on 4 vCPUs (AMD EPYC).", "r²SCAN single point, 4 runs (3 atoms): from 6 s (800 k-points, light settings) to 9 s (800 k-points, spin-polarised, light settings) on 4 vCPUs, summing to 30 s.", "r²SCAN relaxation (3 atoms, 800 k-points, 6 steps): 11 s on 4 vCPUs (AMD EPYC).", "r²SCAN relaxation (3 atoms, 4,608 k-points, 4 steps): 14 s on 16 vCPUs (AMD EPYC).", "r²SCAN single point with band energies (3 atoms, 1,125 k-points, bands at 387 k-points): 13 s on 4 vCPUs (AMD EPYC).", "r²SCAN single point with density of states (3 atoms, 3,087 k-points): 15 s on 4 vCPUs (AMD EPYC).", "r²SCAN+SOC single point with density of states (3 atoms, 3,087 k-points): 12 s on 16 vCPUs (AMD EPYC).", "Together these used 12 vCPU-minutes."]}}